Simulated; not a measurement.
{"formula": "Lu", "space_group": "P6_3/mmc", "property": "sound speeds, the Debye temperature, and rough estimates of the thermal conductivity", "method": {"name": "Christoffel's equation for sound, starting from the crystal as relaxed in rev-vdW-DF2", "program": "VASP 6.6.1", "run_in": "rev-vdW-DF2", "by_quantity": ["Debye temperature, longitudinal speed of sound, transverse speed of sound: rev-vdW-DF2, from the elastic constants"], "in_general": "The elastic constants, from strained cells in the ground state's own method, give the speeds and the Debye temperature. Cahill's model gives the conductivity of a glass, and Slack's formula a rough one for the crystal, with no scattering calculated and the anharmonicity guessed from Poisson's ratio. In our test on 51 measured crystals, with r²SCAN's elastic constants, Slack's was typically off by a factor of 2.6, either way. The ground state's own program gives the stresses. Our own scripts fit the elastic constants to them, and apply the published formulas."}, "structure": {"cell": {"a": 3.465, "c": 5.384}, "sites": [["Lu", "2c", "1/3", "2/3", 0.25]], "relaxed_in": "rev-vdW-DF2", "starting_structure": "a measured one from the Crystallography Open Database"}, "values": {"longitudinal_sound_speed_of_a_polycrystal_in_km/s": 3.04, "shear_sound_speed_of_a_polycrystal_in_km/s": 1.82, "Debye_mean_of_the_sound_speeds_in_km/s": 2.01, "highest_sound_speed_in_any_direction_in_km/s": 3.12, "lowest_sound_speed_in_any_direction_in_km/s": 1.78, "acoustic_impedance_of_a_polycrystal_in_MRayl": 31.5, "Debye_temperature_from_the_elastic_constants_in_K": 197, "least_lattice_thermal_conductivity_at_300_K_by_Cahill's_model_in_W/(m_K)": 0.39, "lattice_thermal_conductivity_at_300_K_by_Slack's_formula_in_W/(m_K)": null}, "notes_on_the_results": {"notes": ["Sound, from the elastic constants by VASP's rev-vdW-DF2: in a polycrystal 3.04 km/s lengthwise and 1.82 in shear, from a bulk modulus of 49.8 GPa, a shear modulus of 34.3 GPa and a density of 10.38 g/cm³. Its acoustic impedance is 31.5 MRayl.", "The three waves' speeds in km/s are 3.05, 1.80 and 1.78 along a; 3.12, 1.78 and 1.78 along c. Over all directions they range from 1.78 to 3.12.", "Debye temperature: 197 K, from a mean speed of 2.01 km/s, which is over the single crystal's directions and weights the slowest waves most.", "Cahill's model gives 0.39 W/(m K) at 300 K for the conductivity that its lattice would have as a glass, which is roughly the least that it could have.", "In rev-vdW-DF2 it is a metal, whose electrons carry and scatter heat, so Slack's estimate is left out."]}, "run_times": {"this_calculation": ["The learned potential PET-OMat, finite-difference Hessian to precondition DFT's relaxation, 4 runs (2 atoms): 1 to 11 s each on 4 vCPUs (Intel Xeon), summing to 25 s.", "VASP, rev-vdW-DF2 relaxation in a fixed cell for the elastic constants, 4 runs (2 atoms, 8,640 k-points): from 1.7 min (1 step) to 20 min (3 steps) on 16 vCPUs (AMD EPYC), summing to 39 min.", "Together these used 10 vCPU-hours."]}}